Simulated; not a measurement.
{"formula": "C12H19N3O2", "space_group": "P-1", "property": "spin–orbit splittings at the band edges", "method": {"name": "r²SCAN with spin–orbit coupling", "program": "dft", "known_error": "In our tests on 11 semiconductors with no atom heavier than tellurium, r²SCAN's split-off energies were typically 5% under the measured ones (in Carrier and Wei, arXiv:cond-mat/0403409), while its gaps are usually too narrow, and its spin splittings have had only one test against measurement (Sakano et al., arXiv:1205.3005)."}, "notes": ["The bands, and so the gap, were made self-consistent with spin–orbit coupling, with no atom moved.", "The crystal has an inversion, which with time reversal keeps every level twofold, so no band's spins are split.", "Coordinates of k are in the reciprocal axes of the conventional cell.", "The remaining notes are on the crystal's structure and ground state.", "In a crystal of molecules, the gap in r²SCAN+rVV10 was typically 35 to 45% narrower than by G₀W₀ in our tests."], "structure": {"cell": {"a": 5.611, "b": 8.481, "c": 12.61, "alpha": 94.95, "beta": 95.28, "gamma": 101.51}, "sites": [["C", "2i", -0.0197, 0.3865, 0.1494], ["C", "2i", 0.0843, 0.729, 0.4253], ["C", "2i", 0.1905, 0.2824, 0.571], ["C", "2i", 0.1615, 0.8961, 0.1054], ["C", "2i", 0.1767, 0.8508, 0.3485], ["C", "2i", 0.2039, 0.5997, 0.2875], ["C", "2i", 0.2344, 0.4688, 0.206], ["C", "2i", 0.2215, 0.7765, 0.537], ["C", "2i", 0.3506, 0.8239, 0.1698], ["C", "2i", 0.3566, 0.3453, 0.258], ["C", "2i", 0.4169, 0.0463, 0.7939], ["C", "2i", 0.4239, 0.6896, 0.0987], ["H", "2i", -0.0003, 0.2937, 0.0873], ["H", "2i", -0.0082, 0.8069, 0.0809], ["H", "2i", 0.1097, 0.5258, 0.8879], ["H", "2i", 0.1342, 0.67, 0.7933], ["H", "2i", 0.1194, 0.9962, 0.1553], ["H", "2i", 0.2228, 0.1657, 0.5391], ["H", "2i", 0.1527, 0.6834, 0.5876], ["H", "2i", 0.2565, 0.374, 0.5188], ["H", "2i", 0.1851, 0.8918, 0.5694], ["H", "2i", 0.2376, 0.942, 0.0349], ["H", "2i", 0.2896, 0.3177, 0.6509], ["H", "2i", 0.2407, 0.283, 0.3126], ["H", "2i", 0.275, 0.0971, 0.7527], ["H", "2i", 0.348, -0.0057, 0.864], ["H", "2i", 0.3861, 0.2563, 0.1954], ["H", "2i", 0.4183, 0.7879, 0.5362], ["H", "2i", 0.4322, 0.4527, 0.0737], ["H", "2i", 0.4605, 0.952, 0.7397], ["H", "2i", 0.4675, 0.5962, 0.6976], ["O", "2i", 0.185, 0.9957, 0.3562], ["O", "2i", 0.4744, 0.2744, 0.9817], ["N", "2i", 0.1212, 0.5737, 0.3768], ["N", "2i", 0.2462, 0.76, 0.2642], ["N", "2i", 0.3866, 0.5386, 0.1264]], "relaxed_in": "r²SCAN+rVV10", "starting_structure": "a measured one from the Crystallography Open Database"}, "values": {"r²SCAN_gap_without_the_coupling_eV": 4.07, "r²SCAN_gap_with_the_coupling_eV": 4.07, "valence_top_at": "Γ", "conduction_bottom_at": "zone-boundary point k = (−0.5, 0.5, 0.5)", "valence_spin_splitting_meV": 0, "valence_spin_splitting_coefficient_α_eV_Å": 0, "conduction_spin_splitting_meV": 0, "conduction_spin_splitting_coefficient_α_eV_Å": 0}, "ground_state": {"method": "r²SCAN+rVV10", "program": "dft", "energy_above_hull_meV_per_atom": 118, "magnetic_order": "none"}, "notes_on_the_results": {"notes": ["Without the coupling, neither edge is a threefold level that lies clear of the other bands, so no split-off energy is given.", "The remaining notes are on the crystal's structure and ground state.", "Its volume ends 9% smaller than in the measured structure from which it began. The calculation leaves out thermal and zero-point expansion."]}, "run_times": {"this_property": ["r²SCAN single point, 2 runs (72 atoms): 8 s (16 k-points) and 20 s (80 k-points) on 16 vCPUs (Intel Xeon).", "r²SCAN single point with band energies, 2 runs (72 atoms, 16 k-points): 19 s (bands at 53 k-points) and 19 s (bands at 36 k-points) on 16 vCPUs (Intel Xeon).", "r²SCAN+SOC single point with band energies (72 atoms, 16 k-points, with a search for the band edges over many further k-points): 15 s on 16 vCPUs (AMD EPYC).", "Together these used 22 vCPU-minutes."]}}